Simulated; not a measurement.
{"formula": "CaFeTi(PO4)3", "space_group": "R3c", "property": "effective masses", "method": {"name": "r²SCAN+U without spin–orbit coupling or phonons, as the bare bands' conductivity masses, averaged over each edge's carriers at 300 K", "program": "The DFT code and BoltzTraP2 26.3.1"}, "notes": ["A carrier's mass is the harmonic mean over directions.", "The distance to the next band is the least at one k-point, among the states within 0.1 eV of the edge.", "The moments are held in their order, which a real crystal may have lost at 300 K. Another order, even of nearly the same energy, can halve or double a heavy mass.", "Values are capped at 50 mₑ. A heavier mass is only rough, and the interpolation's noise can make it far too light.", "These masses can depend strongly on the U, and with the same U two codes differed by a quarter in one of our tests. Real carriers in such a crystal may hop as small polarons, which are left out.", "The remaining notes are on the crystal's structure and ground state.", "In our tests on oxides, the gap in r²SCAN with a U missed measured ones by 0.5 eV on average, and was about as often too wide as too narrow.", "r²SCAN+U can choose the wrong magnetic order, or give one to a crystal that really has none."], "caution": "Some of these results are doubtful; see the notes after them.", "values": {"electron_mass_mₑ": "over 50", "electron_masses_by_direction_mₑ": {"in the ab plane": "over 50", "along c": "over 50"}, "electron_density_of_states_mass_mₑ": 20, "effective_density_of_conduction_states_at_300_K_per_cm3": 2.2e+21, "conduction_bottom_at": "Γ", "distance_to_the_next_conduction_band_of_its_spin_eV": 0.05, "hole_mass_mₑ": 2.2, "hole_masses_by_direction_mₑ": {"in the ab plane": 1.6, "along c": 8.0}, "hole_density_of_states_mass_mₑ": 2.5, "effective_density_of_valence_states_at_300_K_per_cm3": 9.9e+19, "valence_top_at": "Γ", "distance_to_the_next_valence_band_of_its_spin_eV": 0.02}, "structure": {"cell": {"a": 8.578, "c": 21.729}, "sites": [["Ca", "6a", 0, 0, 0], ["Fe", "6a", 0, 0, 0.145], ["Ti", "6a", 0, 0, 0.3508], ["P", "18b", 0.043, 0.375, 0.4137], ["O", "18b", 0.0099, 0.1995, 0.6891], ["O", "18b", 0.0288, 0.1879, 0.4143], ["O", "18b", 0.1524, 0.4721, 0.4722], ["O", "18b", 0.1631, 0.4791, 0.7487]], "relaxed_in": "r²SCAN+U (U = 2.5 eV on Fe and 1.4 eV on Ti)", "starting_structure": "a calculated one from the Materials Project"}, "ground_state": {"method": "r²SCAN+U", "program": "dft", "energy_above_hull_meV_per_atom": 0, "magnetic_order": "antiferromagnetic"}, "notes_on_the_results": {"notes": ["Electrons, whose edge lies at Γ: 160 mₑ in the ab plane and 62 along c, with a harmonic mean of 110. Their density-of-states mass, with all bands and valleys, is 20.0 mₑ. At the edge's own wavevector, the next band of its spin lies 0.09 eV higher. Among the states within 0.1 eV of the edge, that vertical distance falls to about 0.05 eV."], "on_the_method": {"known_error": "We have no test on magnets or on bands as narrow as its electrons', whose masses depend strongly on the functional and the U, and whose real carriers often hop as small polarons."}}, "run_times": {"this_property": ["r²SCAN+U single point with band energies, 5 runs (36 atoms, 108 k-points, spin-polarised): from 55 s (bands at 23 k-points) to 4.6 min (bands at 320 k-points) on 16 vCPUs (AMD EPYC), summing to 14 min.", "BoltzTraP2, band interpolation and Boltzmann transport (36 atoms, 26 bands, 185 irreducible k-points): 10 s on 4 vCPUs (AMD EPYC).", "Together these used 3.7 vCPU-hours."]}}